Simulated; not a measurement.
{"material": "amorphous SiO₂/largely crystalline HfO₂ with an oxide layer of 75% Ta and 25% B", "family": "dipole layers between amorphous silica and largely crystalline hafnia", "design": {"dopant": "Ta", "codopant": "B", "share": 25}, "added_cations_1e14_per_cm2": {"B": 1.81, "Ta": 5.44}, "method": "Learned potentials made this structure. NEP89 quenched the two films, and PET-MAD relaxed them, and then, with every mass set to 25 u, melted the middle of the stack at 5000 K, held it at 3200 K for 4.5 ps, cooled it to 1400 K in 9 ps and then to 100 K, and relaxed it. r²SCAN at 500 eV (PAW, Γ point, dipole correction) then relaxed it for up to 12 steps, towards 0.12 eV/Å. Atoms tagged 0 stayed where the potentials put them, and those tagged 2 moved as one body. The undoped stacks' and crystalline oxides' values were calculated beforehand in the DFT code, with the same PAW files. A threshold shift is the vacuum step of a blank, which is the same stack with a layer of HfO₂, less this stack's.", "check_against_measurements": "This method missed its check: for six elements, differences between mean shifts were 0.32 V off, where 0.25 was allowed and predicting no change gives 0.44. That supports a large change's direction, and not its size. The other quantities are unchecked.", "limits": "There is no silicon channel, gate metal or fixed charge, and the layer was put at the interface by hand. The potentials have no explicit long-range electrostatics. PET-MAD's energies favour large dipoles more than r²SCAN's do, so it probably exaggerates differences between layers. The slab's free faces can set its gap. The melt's height is fixed by an assumed volume for each oxide, which the added thickness mostly repeats.", "note": "This is one small glass. Its step scatters from glass to glass by 0.6 to 1.2 V, depending on the layer, so only the mean of many is a prediction. A state's shares are as the DFT code divides it among the atoms, and another division would give other shares.", "zero_of_the_shifts": "The blank only adds HfO₂ to HfO₂, which should shift nothing, yet its vacuum step lies 0.26 ± 0.05 V from that of the stack with no layer, for an unknown cause. So the zero of these shifts is unsure by about that much, and those from the blank were mostly more negative than the measured ones. This layer's mean shift is negative from the blank and positive from the stack with no layer, so the calculation doesn't show which way it moves a threshold.", "threshold_shift_of_all_cells_V": {"mean": -0.189, "standard_error": 0.071, "cells": 127, "mean_from_the_stack_with_no_layer": 0.075}, "r2SCAN": {"vacuum_step_hafnia_less_silica_eV": -1.956, "slab_gap_eV": 1.786, "highest_filled_state_shares": {"Si": 0.07, "O": 0.93, "Hf": 0.0, "Ta": 0.0, "B": 0.0}, "lowest_empty_state_shares": {"Si": 0.0, "O": 0.36, "Hf": 0.17, "Ta": 0.47, "B": 0.0}, "threshold_shift_V": -0.066, "largest_force_left_eV_per_angstrom": 0.078, "dopants": {"B": {"effective_coordination_number": 2.99, "oxygen_bond_angstrom": 1.361, "share_of_its_oxygens_on_Si": 0.33, "share_of_its_oxygens_on_Hf": 0.33}, "Ta": {"effective_coordination_number": 5.1, "oxygen_bond_angstrom": 1.934, "share_of_its_oxygens_on_Si": 0.16, "share_of_its_oxygens_on_Hf": 0.56}}, "Si_O_Si_bridges": 44, "oxygens_on_one_Si": 7, "O_O_bonds": 0}, "structure_from_the_learned_potentials": {"cell_angstrom": [10.5, 10.5, 29.0], "elements": "Si O O Si O O Si O O O O O O O O O O O Si Si O Si O O O O Si Si O O Si O O Si Si O Si O Si Si O O O O Si Si O O O O O O O Si Si O O O Si Si Si O O Si O O O Si O O O Si O Hf Hf O Hf O O O Hf O O Hf O O O O O O Hf Hf Hf O O O O Hf O Hf Hf O O Hf Hf O O Hf O Hf Hf O Hf O Hf O Hf O O O O O Hf O O Hf O O O Hf O O O O O O O O O O O Hf O Hf Ta Ta B O B Ta O O O O O O O O O O O Ta O O O O Ta Ta O O", "tags": "11011001011100100110111101100100010001010000011110010010001101101000101011122212211221222112121122221112122112222112111122112212112121122122111211111111111111111111111111", "positions_angstrom": [[6.067, 0.527, 13.115], [3.35, 6.581, 9.641], [6.627, 9.704, 5.178], [0.916, 0.861, 11.04], [9.145, 6.315, 11.472], [6.718, 4.893, 7.372], [4.509, 2.993, 8.085], [5.864, 2.976, 8.972], [7.6, 8.615, 7.47], [2.963, 8.79, 11.878], [6.625, 5.974, 11.991], [6.233, 9.86, 9.533], [5.556, 5.339, 5.035], [1.045, 4.351, 5.696], [3.704, 9.934, 9.694], [8.348, 3.036, 8.035], [1.243, 9.675, 5.309], [4.218, 4.91, 11.5], [2.078, 7.863, 12.829], [0.204, 8.68, 6.086], [6.106, 10.184, 14.516], [8.989, 10.295, 12.792], [4.956, 10.473, 12.081], [0.136, 8.025, 10.209], [4.457, 6.346, 7.154], [10.256, 0.547, 12.09], [2.946, 5.672, 10.94], [7.862, 9.688, 6.255], [9.864, 2.401, 5.998], [1.682, 4.759, 10.267], [4.021, 10.445, 8.195], [7.293, 3.114, 5.587], [2.915, 6.08, 5.062], [1.184, 3.466, 9.562], [3.371, 5.82, 8.217], [4.822, 3.277, 6.506], [7.117, 3.914, 8.616], [8.849, 9.688, 9.39], [1.555, 5.878, 5.951], [7.668, 6.15, 10.76], [3.652, 4.265, 8.635], [3.831, 10.454, 5.074], [1.917, 5.953, 7.532], [3.85, 1.557, 8.284], [6.113, 4.17, 6.033], [3.598, 10.14, 11.28], [7.43, 7.418, 9.799], [0.469, 8.002, 12.773], [5.662, 2.058, 13.452], [1.891, 1.73, 5.927], [5.171, 9.845, 7.213], [2.442, 0.796, 11.576], [8.015, 0.734, 6.744], [0.844, 2.901, 6.432], [9.864, 7.757, 11.623], [9.223, 9.119, 5.577], [2.683, 10.059, 7.359], [0.941, 3.118, 8.045], [10.375, 9.27, 9.198], [7.402, 8.93, 9.091], [2.395, 0.167, 5.872], [2.265, 6.379, 12.199], [4.406, 6.529, 14.173], [8.362, 2.306, 6.564], [0.794, 0.017, 9.684], [4.749, 7.971, 5.156], [0.517, 7.113, 5.694], [4.431, 6.442, 5.54], [7.644, 4.77, 9.876], [0.293, 8.938, 7.692], [0.664, 2.431, 10.597], [5.069, 9.499, 5.614], [5.548, 6.289, 18.058], [6.47, 2.25, 19.838], [8.978, 0.489, 18.54], [3.709, 9.09, 22.146], [4.826, 7.342, 22.434], [6.191, 0.339, 23.907], [2.052, 3.654, 16.965], [3.707, 5.595, 22.146], [4.824, 0.34, 22.432], [2.738, 9.187, 18.318], [7.614, 3.942, 20.128], [7.49, 9.084, 23.535], [3.709, 2.093, 22.144], [10.372, 7.161, 20.259], [8.959, 5.588, 22.146], [6.235, 2.085, 21.948], [8.634, 0.334, 23.957], [6.136, 7.844, 16.058], [9.484, 7.124, 18.511], [2.241, 9.089, 23.539], [1.428, 5.476, 19.874], [3.385, 3.842, 23.958], [6.39, 5.21, 14.801], [5.13, 4.004, 20.016], [8.634, 3.833, 23.956], [4.824, 3.843, 22.432], [8.639, 7.336, 23.963], [7.486, 2.084, 23.533], [2.146, 1.747, 15.876], [2.613, 1.626, 17.994], [9.272, 3.88, 16.552], [2.238, 2.091, 23.534], [3.819, 7.399, 18.692], [0.942, 3.841, 23.908], [8.96, 9.084, 22.146], [1.165, 9.036, 19.736], [8.119, 5.606, 18.319], [10.078, 7.336, 22.438], [10.074, 3.836, 22.433], [0.989, 9.079, 21.955], [7.489, 5.585, 23.535], [5.274, 9.131, 18.356], [6.519, 9.111, 19.95], [3.39, 7.343, 23.965], [1.172, 1.964, 19.83], [7.753, 7.597, 19.687], [0.878, 0.288, 15.633], [5.026, 0.266, 20.304], [6.237, 9.082, 21.951], [6.197, 7.336, 23.908], [3.738, 3.623, 18.342], [3.077, 5.539, 18.708], [6.192, 3.839, 23.906], [2.238, 5.591, 23.538], [2.383, 0.292, 20.06], [0.985, 2.084, 21.95], [0.843, 2.954, 14.881], [9.076, 3.801, 18.64], [6.236, 5.586, 21.95], [10.36, 2.002, 18.283], [0.987, 5.585, 21.952], [10.355, 3.774, 20.31], [10.323, 0.344, 20.292], [3.384, 0.342, 23.957], [8.958, 2.084, 22.142], [2.37, 7.411, 20.18], [0.947, 7.336, 23.914], [0.943, 0.341, 23.908], [9.87, 9.157, 18.494], [6.567, 5.714, 19.725], [5.016, 1.964, 18.47], [10.074, 0.335, 22.433], [3.893, 0.256, 18.667], [5.21, 6.059, 16.038], [10.437, 9.904, 15.183], [0.162, 5.244, 18.238], [4.469, 2.502, 13.965], [1.61, 7.539, 15.999], [3.465, 7.108, 16.588], [0.054, 8.625, 15.645], [2.407, 8.201, 14.369], [7.594, 0.322, 19.996], [5.17, 7.363, 20.33], [7.806, 2.209, 18.317], [4.343, 0.112, 16.69], [7.563, 10.157, 17.204], [9.387, 10.235, 14.365], [3.557, 1.685, 14.554], [8.754, 8.85, 12.091], [5.276, 5.282, 13.173], [4.605, 4.392, 16.686], [4.24, 3.824, 13.863], [7.593, 0.575, 12.583], [0.852, 5.981, 15.331], [0.491, 4.278, 16.112], [5.991, 9.669, 16.322], [2.362, 3.583, 19.938], [1.01, 7.489, 17.819]]}, "structure_after_r2SCAN": {"cell_angstrom": [10.5, 10.5, 29.0], "elements": "Si O O Si O O Si O O O O O O O O O O O Si Si O Si O O O O Si Si O O Si O O Si Si O Si O Si Si O O O O Si Si O O O O O O O Si Si O O O Si Si Si O O Si O O O Si O O O Si O Hf Hf O Hf O O O Hf O O Hf O O O O O O Hf Hf Hf O O O O Hf O Hf Hf O O Hf Hf O O Hf O Hf Hf O Hf O Hf O Hf O O O O O Hf O O Hf O O O Hf O O O O O O O O O O O Hf O Hf Ta Ta B O B Ta O O O O O O O O O O O Ta O O O O Ta Ta O O", "tags": "11011001011100100110111101100100010001010000011110010010001101101000101011122212211221222112121122221112122112222112111122112212112121122122111211111111111111111111111111", "positions_angstrom": [[6.062, 0.396, 13.11], [3.326, 6.577, 9.643], [6.627, 9.704, 5.178], [0.904, 0.817, 11.059], [9.083, 6.282, 11.475], [6.718, 4.893, 7.372], [4.509, 2.993, 8.085], [5.863, 2.98, 8.973], [7.6, 8.615, 7.47], [2.964, 8.753, 11.924], [6.554, 5.902, 11.966], [6.201, 9.907, 9.513], [5.556, 5.339, 5.035], [1.045, 4.351, 5.696], [3.656, 9.9, 9.682], [8.348, 3.036, 8.035], [1.243, 9.675, 5.309], [4.151, 4.788, 11.38], [2.055, 7.787, 12.804], [0.204, 8.68, 6.086], [6.059, 9.905, 14.421], [8.972, 10.225, 12.765], [4.946, 10.434, 12.047], [0.092, 7.957, 10.158], [4.457, 6.346, 7.154], [10.256, 0.503, 12.132], [2.896, 5.622, 10.89], [7.862, 9.688, 6.255], [9.864, 2.401, 5.998], [1.612, 4.747, 10.243], [4.021, 10.445, 8.195], [7.293, 3.114, 5.587], [2.915, 6.08, 5.062], [1.134, 3.435, 9.568], [3.371, 5.82, 8.217], [4.822, 3.277, 6.506], [7.117, 3.914, 8.616], [8.824, 9.674, 9.389], [1.555, 5.878, 5.951], [7.61, 6.153, 10.747], [3.652, 4.265, 8.635], [3.831, 10.454, 5.074], [1.917, 5.953, 7.532], [3.85, 1.557, 8.284], [6.113, 4.17, 6.033], [3.583, 10.091, 11.265], [7.363, 7.438, 9.821], [0.45, 7.952, 12.714], [5.678, 1.898, 13.571], [1.891, 1.73, 5.927], [5.171, 9.845, 7.213], [2.43, 0.744, 11.583], [8.015, 0.734, 6.744], [0.844, 2.901, 6.432], [9.831, 7.708, 11.573], [9.223, 9.119, 5.577], [2.683, 10.059, 7.359], [0.941, 3.118, 8.045], [10.34, 9.242, 9.19], [7.346, 8.962, 9.09], [2.395, 0.167, 5.872], [2.253, 6.315, 12.17], [4.281, 6.213, 14.065], [8.362, 2.306, 6.564], [0.766, -0.033, 9.715], [4.749, 7.971, 5.156], [0.517, 7.113, 5.694], [4.431, 6.442, 5.54], [7.631, 4.778, 9.865], [0.293, 8.938, 7.692], [0.66, 2.384, 10.604], [5.069, 9.499, 5.614], [5.36, 5.84, 17.912], [6.287, 1.799, 19.674], [8.78, 0.043, 18.412], [3.501, 8.634, 21.978], [4.619, 6.886, 22.266], [5.984, -0.117, 23.739], [1.804, 3.256, 16.857], [3.5, 5.139, 21.978], [4.616, -0.115, 22.264], [2.521, 8.748, 18.144], [7.42, 3.494, 19.949], [7.282, 8.628, 23.367], [3.501, 1.637, 21.976], [10.162, 6.704, 20.099], [8.752, 5.132, 21.978], [6.028, 1.629, 21.78], [8.426, -0.121, 23.789], [5.91, 7.453, 15.912], [9.274, 6.678, 18.353], [2.034, 8.633, 23.371], [1.218, 5.041, 19.711], [3.177, 3.387, 23.79], [6.236, 4.833, 14.721], [4.929, 3.555, 19.87], [8.426, 3.377, 23.788], [4.616, 3.388, 22.264], [8.431, 6.881, 23.795], [7.279, 1.628, 23.365], [2.048, 1.419, 15.728], [2.438, 1.235, 17.852], [9.119, 3.454, 16.353], [2.031, 1.635, 23.366], [3.614, 6.972, 18.558], [0.735, 3.385, 23.74], [8.753, 8.628, 21.977], [0.959, 8.586, 19.566], [7.912, 5.158, 18.146], [9.87, 6.88, 22.27], [9.866, 3.38, 22.265], [0.782, 8.624, 21.787], [7.281, 5.129, 23.367], [5.05, 8.688, 18.21], [6.321, 8.668, 19.779], [3.183, 6.887, 23.797], [0.974, 1.53, 19.66], [7.546, 7.14, 19.54], [0.864, -0.097, 15.516], [4.817, -0.194, 20.139], [6.03, 8.627, 21.783], [5.989, 6.881, 23.74], [3.553, 3.204, 18.217], [2.889, 5.108, 18.598], [5.985, 3.383, 23.738], [2.031, 5.136, 23.37], [2.182, -0.147, 19.887], [0.778, 1.629, 21.782], [0.753, 2.599, 14.679], [8.882, 3.355, 18.441], [6.029, 5.13, 21.782], [10.163, 1.547, 18.12], [0.779, 5.129, 21.784], [10.145, 3.328, 20.131], [10.121, -0.096, 20.132], [3.177, -0.114, 23.789], [8.751, 1.628, 21.974], [2.166, 6.986, 20.038], [0.74, 6.88, 23.745], [0.735, -0.115, 23.74], [9.648, 8.705, 18.358], [6.384, 5.272, 19.572], [4.834, 1.525, 18.319], [9.867, -0.121, 22.265], [3.689, -0.179, 18.504], [5.009, 5.642, 15.92], [10.352, 9.591, 15.102], [-0.044, 4.826, 18.07], [4.404, 2.296, 13.908], [1.437, 7.198, 15.892], [3.269, 6.666, 16.482], [-0.113, 8.305, 15.568], [2.333, 7.989, 14.379], [7.393, -0.119, 19.87], [4.975, 6.919, 20.17], [7.615, 1.758, 18.157], [4.132, -0.322, 16.533], [7.333, 9.695, 17.146], [9.31, 10.033, 14.34], [3.519, 1.444, 14.492], [8.734, 8.813, 12.02], [5.21, 5.034, 13.039], [4.346, 3.968, 16.519], [4.082, 3.565, 13.622], [7.588, 0.524, 12.6], [0.693, 5.652, 15.189], [0.321, 3.904, 15.904], [5.799, 9.27, 16.17], [2.158, 3.145, 19.791], [0.818, 7.063, 17.71]]}, "run_times": ["melt and quench of 2 cells with the learned potential PET-MAD, 64 runs (170 atoms): 2,229 to 7,857 s each on 4 vCPUs (AMD EPYC, Intel Xeon).", "r²SCAN relaxation, 128 runs (170 atoms): 117 to 1,176 s each on 16 vCPUs (AMD EPYC, Intel Xeon).", "HSE06 single point, 4 runs (170 atoms): 427 to 1,407 s each on 16 vCPUs (AMD EPYC, Intel Xeon)."]}